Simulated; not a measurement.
{"formula": "YZn2", "space_group": "Imma", "property": "electric field gradients and quadrupole couplings", "method": {"name": "r²SCAN", "program": "dft", "known_error": "In our tests on 74 crystals, 83 quadrupole couplings of various elements lay typically 10% from the measured ones, and within 25% four times in five, though small ones can be far off."}, "notes": ["The gradients are for atoms at rest. Vzz is the tensor's principal value of largest size. A coupling is the size of eQVzz/h, for the isotope's tabulated quadrupole moment Q (Stone, IAEA, INDC(NDS)-0833, 2021)."], "caution": "Some of these results are doubtful; see the notes after them.", "structure": {"cell": {"a": 4.426, "b": 7.1, "c": 7.53}, "sites": [["Y", "4e", 0, 0.25, 0.0285], ["Zn", "8h", 0, 0.0427, 0.666]], "relaxed_in": "r²SCAN", "starting_structure": "a calculated one from the Open Quantum Materials Database"}, "values": {"sites": {"Y": {"Vzz_1e21_V_per_m2": -3.64, "asymmetry": 0.83}, "Zn": {"Vzz_1e21_V_per_m2": 5.0, "asymmetry": 0.04, "Vzz_axis": "along b", "isotope": "67Zn", "quadrupole_coupling_size_MHz": 14.7, "highest_NQR_line_MHz": 4.42}}}, "ground_state": {"method": "r²SCAN", "program": "dft", "energy_above_hull_meV_per_atom": 0, "magnetic_order": "none"}, "notes_on_the_results": {"notes": ["Among the atoms of Zn, Vzz lies along 2 different directions.", "At Y, a coarser mesh of k-points may change the gradient by up to a quarter, or by 0.04 × 10²¹ V/m² where it is small.", "Where the asymmetry is near 1, Vzz's sign and axis say little."]}, "run_times": {"this_property": ["r²SCAN single point with electric field gradients, 2 runs (6 atoms): 9 s (2,048 k-points) and 12 s (3,600 k-points) on 16 vCPUs (AMD EPYC)."]}}